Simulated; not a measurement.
{"formula": "MgWRu2", "space_group": "Fm-3m", "property": "surface energy and work function", "of": {"face": "(1 1 1)", "termination": "half a plane of Mg, with Ru at 0.89 Å beneath it as cut"}, "method": {"name": "r²SCAN on a slab", "program": "dft", "known_error": "In our r²SCAN tests, work functions were 0.2 eV too low on average and up to 0.7 (37 faces of 16 crystals), and five elements' mean surface energies within 21% of measurement; compounds' are untested."}, "notes": ["The surface stress is rough: in our test on one face of a metal, it went from 0.8 to 1.9 N/m with the mesh and the thickness.", "The cut leaves half of one plane on each side, and a face that ends in a whole plane can have very different values.", "The cut breaks 24.5 Mg–Ru (2.66 Å), 18.3 Mg–W (3.07 Å), 18.3 Ru–Ru (3.07 Å) and 12.2 W–Ru (2.66 Å) bonds per nm², for the two new faces together.", "The slab is bare and stoichiometric. A learned potential (PET-OMat) chose its cut and starting positions, from which r²SCAN relaxed it. A reconstruction may have been missed, and no other thickness was tried.", "The values leave out spin–orbit coupling."], "structure": {"cell": {"a": 6.145}, "sites": [["Mg", "4a", 0, 0, 0], ["W", "4b", 0.5, 0.5, 0.5], ["Ru", "8c", 0.25, 0.25, 0.25]], "relaxed_in": "r²SCAN", "starting_structure": "a calculated one from the Materials Project", "slab": {"atoms": 32, "thickness_A": 14.2, "surface_cell": {"a": 4.35, "b": 7.53, "gamma": 90.0}}}, "values": {"surface_energy_J_per_m2": 2.97, "work_function_eV": 3.91, "tensile_surface_stress_averaged_over_directions_N_per_m": 4.3, "outer_atoms_move_out_from_slab_middle_A": {"Mg": 0.14}}, "ground_state": {"method": "r²SCAN", "program": "dft", "energy_above_hull_meV_per_atom": 0, "magnetic_order": "none"}, "notes_on_the_results": {"notes": ["Another cut of this face gives 2.96 J/m², as the mean of its two sides."]}, "run_times": {"this_property": ["The learned potential PET-OMat, first guess at the structure, which DFT may not use (4 atoms): 14 s on 4 vCPUs (AMD EPYC).", "The learned potential PET-OMat, screening and relaxations of candidate slabs, 3 runs (at most 112 atoms): from 22 s (1 face) to 50 s (8 faces) on 16 vCPUs, summing to 94 s.", "r²SCAN relaxation in a fixed cell (28 atoms, 54 k-points, cell with vacuum, 5 steps): 77 s on 4 vCPUs (Intel Xeon 6975P-C).", "r²SCAN single point, 3 runs: from 51 s (4 atoms, 3,510 k-points) to 86 s (28 atoms, 117 k-points, cell with vacuum) on 4 vCPUs, summing to 3.2 min.", "r²SCAN relaxation in a fixed cell, 4 runs (cell with vacuum, 5 steps): from 17 s (16 atoms, 81 k-points) to 54 s (40 atoms, 36 k-points) on 16 vCPUs (Intel Xeon), summing to 2.4 min.", "r²SCAN single point, 3 runs: from 52 s (4 atoms, 3,718 k-points) to 69 s (8 atoms, 1,782 k-points) on 4 vCPUs (Intel Xeon), summing to 3.0 min.", "r²SCAN single point, 4 runs: from 39 s (20 atoms, 169 k-points, cell with vacuum) to 2.5 min (40 atoms, 81 k-points, cell with vacuum) on 16 vCPUs (Intel Xeon), summing to 6.1 min.", "Together these used 3.2 vCPU-hours.", "These runs were for 5 cuts of its faces together."]}}